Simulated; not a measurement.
{"formula": "Ca(SCN)2", "space_group": "C2/c", "property": "point defect", "of": {"defect": "F on S's site"}, "method": {"name": "r²SCAN supercell at one k-point, searched from several starting structures in PBEsol, corrected for its size, and set against HSE06's band edges", "program": "VASP 6.6.1, with our DFT code for the band edges and the permittivity, and pydefect 0.10.1 for the correction"}, "notes": ["Charges from +1 to −1 were calculated, in a supercell of 56 atoms whose images lie 10.1 Å apart. There, at one mean-value k-point, away from Γ, VASP relaxed eleven defect structures with PBEsol, and then, with r²SCAN, the best at each charge that the defect held. A relaxation stops, often at its first step in the second functional, once it is predicted to gain under 4 meV more in the first or 8 meV in the second, and that gain is counted. One that runs out of steps may have up to 50 meV left. The size correction (after Kumagai and Oba) uses a static permittivity of 5.7 to 8.6 by axis.", "The remaining notes are on the crystal's structure and ground state.", "The gap in r²SCAN is typically 20 to 30% too narrow, by our tests."], "caution": "Some of these results are doubtful; see the notes after them.", "values": {"host_band_gap_eV": 4.6, "stable_charges": [1, -1], "further_charges_may_be_stable": true, "transition_levels": [{"charges": "+1/-1", "above_valence_band_eV": 0.88, "below_conduction_band_eV": 3.72}], "formation_energy_with_fermi_level_at_valence_band_top_eV": {"+1": 2.21, "-1": 3.96}, "formation_energy_with_fermi_level_in_mid_gap_eV": 1.67, "growth_for_these_energies": {"chemical_potentials_from_elements_at_0_K_eV": {"F": -3.91, "S": 0.0}, "in_equilibrium_with": ["the phases into which the crystal would decompose, in its place", "elemental S", "solid CaS from the Materials Project", "solid CaF₂ from the Materials Project"]}}, "structure": {"cell": {"a": 9.754, "b": 6.404, "c": 7.761, "beta": 90.29}, "sites": [["Ca", "4e", 0, 0.0883, 0.25], ["C", "8f", 0.1162, 0.3599, 0.8979], ["N", "8f", 0.0566, 0.2128, 0.95], ["S", "8f", 0.2006, 0.4426, 0.3233]], "relaxed_in": "r²SCAN", "starting_structure": "a measured one from the Crystallography Open Database"}, "ground_state": {"method": "r²SCAN", "program": "our DFT code", "energy_above_hull_meV_per_atom": 193, "magnetic_order": "none"}, "notes_on_the_results": {"notes": ["Aligned by the mean electrostatic potential, HSE06's valence-band top lies 0.38 eV below r²SCAN's, and its conduction-band bottom 0.37 eV above r²SCAN's, whose gap is 3.84 eV with the supercell's settings. Unless it is said below, a deep level stays put while those edges move, so its depth changes by that edge's shift.", "The level (+1/−1) takes more than one electron at once, but there the charge 0 lies 0.03 eV higher with its hole self-trapped (and its self-interaction taken out), so near that a negative U isn't shown.", "At a charge of +1, it has 1 C at 1.26 Å, where S had 1 C at 1.62 Å, and lies 0.3 Å off the site. At a charge of −1, it has 2 Ca at 2.16 Å, where S had 1 C at 1.62 Å (of which 1 C is now 2.75 Å away), and lies 0.9 Å off the site, and one Ca atom has moved 1.5 Å towards the defect's site.", "By these energies the crystal can't form from N₂ at 1000 K and 1 bar (−1.03 eV for N), so, of the growths that its competing phases allow, the one that needs the least of that gas is taken, whether or not it is the best. These energies put the crystal 188 meV per atom above its competing phases of other formulas, so it is taken as level with them, which narrows the chemical potentials' range or fixes them.", "The following capture's numbers are only for information, and aren't settled, since one of its two states is never stable. At a charge of 0 the defect can capture an electron from the conduction-band bottom, which frees 3.76 eV. The atoms then move, by 3.0 amu^½ Å in mass-weighted distance, and give 0.59 eV to phonons, so the emission peaks at 3.17 eV. Of that relaxation, 0.35 eV is the correction for the cell's size, mostly for the ions' polarisation beyond it. The motion and its forces are only those within the cell. By the forces that set off that motion, the phonons' mean energy is 40 meV, and so the Huang–Rhys factor is 15. That makes the band 0.36 eV wide at half its height in the cold, and 0.45 eV at 300 K. The two states' parabolas cross 4.2 eV up, which is the classical barrier to capture without light. Any error in HSE06's gap passes into these energies. This capture is at the level (0/−1), 0.84 eV above the valence-band top and 3.76 eV below the conduction-band bottom. That isn't among the levels above, since the state at a charge of 0 misses being stable by 0.03 eV where it comes nearest. In that state the hole traps itself. It is shared by two S, which close from 3.49 to 3.30 Å and hold 36% and 18% of its orbital.", "With the Fermi level at the valence-band top, the formation energy is 3.12 eV at a charge of 0. By these runs that charge is never stable.", "With the Fermi level less than 0.63 eV below the conduction-band bottom its energy is below zero, so it would form until it had pushed the Fermi level back. No growth is in equilibrium with so unstable a crystal. Its own atoms' chemical potentials are on average 0.19 eV higher than those that are used, and one element's may be many times that, which would shift the formation energies, but not the levels.", "Only the nearest neighbours are listed, so longer bonds may be left out. HSE06 often makes so wide a gap too narrow, by a few tenths of an eV or, in the widest, by over 2 eV, so levels may lie further from one edge or both than is given, and one just inside the true gap may be missed. The edges' error also passes into the formation energies of charged states, and of those with a shallow or localised carrier."], "on_the_method": {"known_error": "Twenty donors' levels were 0.15 eV from measured ones on average, but the seven deeper than 0.1 eV were 0.4 off and the worst 1.4; formation energies were 0.5 eV off for Schottky and Frenkel pairs, nearly all in halides, and a like calculation of neutral oxygen vacancies was 0.8 eV off."}}, "run_times": {"this_property": ["Our DFT code, r²SCAN single point (14 atoms, 48 k-points): 9 s on 4 vCPUs (Intel Xeon Platinum 8488C).", "Our DFT code, HSE06 single point with band energies (14 atoms, 24 k-points, bands at 7 k-points): 73 s on 16 vCPUs (AMD EPYC).", "Our DFT code, r²SCAN single point with band energies (14 atoms, 75 k-points, bands at 4 k-points): 12 s on 4 vCPUs (AMD EPYC).", "Our DFT code, r²SCAN DFPT Γ-point phonons, permittivity and Born charges with their ground state (14 atoms, 48 k-points, further k-points of its own for the field's response): 26 s on 16 vCPUs (AMD EPYC).", "pydefect, finite-size charge corrections, 13 runs: 2 to 4 s each on 4 vCPUs, summing to 32 s.", "Its runs, timed or not, include those on the perfect crystal, and any on an element, but not those behind its hull of competing phases."]}}